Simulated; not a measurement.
{"material": "amorphous SiO₂/largely crystalline HfO₂ with an oxide layer of 75% W and 25% Ce", "family": "dipole layers between amorphous silica and largely crystalline hafnia", "design": {"dopant": "W", "codopant": "Ce", "share": 25}, "added_cations_1e14_per_cm2": {"Ce": 1.81, "W": 5.44}, "method": "Learned potentials made this structure. NEP89 quenched the two films, and PET-MAD relaxed them, and then, with every mass set to 25 u, melted the middle of the stack at 5000 K, held it at 3200 K for 4.5 ps, cooled it to 1400 K in 9 ps and then to 100 K, and relaxed it. r²SCAN at 500 eV (PAW, Γ point, dipole correction) then relaxed it for up to 12 steps, towards 0.12 eV/Å. Atoms tagged 0 stayed where the potentials put them, and those tagged 2 moved as one body. The undoped stacks' and crystalline oxides' values were calculated beforehand in the DFT code, with the same PAW files. A threshold shift is the vacuum step of a blank, which is the same stack with a layer of HfO₂, less this stack's.", "check_against_measurements": "This method missed its check: for six elements, differences between mean shifts were 0.32 V off, where 0.25 was allowed and predicting no change gives 0.44. That supports a large change's direction, and not its size. The other quantities are unchecked. No measured shift was compared for Ce. No measured shift was compared for W.", "limits": "There is no silicon channel, gate metal or fixed charge, and the layer was put at the interface by hand. The potentials have no explicit long-range electrostatics. PET-MAD's energies favour large dipoles more than r²SCAN's do, so it probably exaggerates differences between layers. The slab's free faces can set its gap. The melt's height is fixed by an assumed volume for each oxide, which the added thickness mostly repeats.", "note": "This is one small glass. Its step scatters from glass to glass by 0.6 to 1.2 V, depending on the layer, so only the mean of many is a prediction. A state's shares are as the DFT code divides it among the atoms, and another division would give other shares.", "zero_of_the_shifts": "The blank only adds HfO₂ to HfO₂, which should shift nothing, yet its vacuum step lies 0.26 ± 0.05 V from that of the stack with no layer, for an unknown cause. So the zero of these shifts is unsure by about that much, and those from the blank were mostly more negative than the measured ones.", "threshold_shift_of_all_cells_V": {"mean": -0.38, "standard_error": 0.066, "cells": 123, "mean_from_the_stack_with_no_layer": -0.108}, "r2SCAN": {"vacuum_step_hafnia_less_silica_eV": -2.093, "slab_gap_eV": 1.551, "highest_filled_state_shares": {"O": 0.89, "Si": 0.03, "Hf": 0.0, "W": 0.0, "Ce": 0.08}, "lowest_empty_state_shares": {"O": 0.04, "Si": 0.0, "Hf": 0.0, "W": 0.01, "Ce": 0.95}, "threshold_shift_V": 0.671, "largest_force_left_eV_per_angstrom": 0.091, "dopants": {"Ce": {"effective_coordination_number": 4.49, "oxygen_bond_angstrom": 2.209, "share_of_its_oxygens_on_Si": 0.45, "share_of_its_oxygens_on_Hf": 0.09}, "W": {"effective_coordination_number": 4.81, "oxygen_bond_angstrom": 1.852, "share_of_its_oxygens_on_Si": 0.31, "share_of_its_oxygens_on_Hf": 0.38}}, "Si_O_Si_bridges": 43, "oxygens_on_one_Si": 11, "O_O_bonds": 0}, "structure_from_the_learned_potentials": {"cell_angstrom": [10.5, 10.5, 31.0], "elements": "O O Si O O O O O O Si Si O Si Si Si O O O Si O O O Si O O O Si Si O O Si O O O Si O Si O O Si O O O O O Si O Si O Si Si O O Si Si Si O O O O O Si O O O O Si Si O O O O Hf Hf O Hf O O Hf O Hf O O Hf Hf O Hf O Hf O O O O O O Hf O O O O O Hf O Hf O O Hf Hf O O Hf O O O O O O O O O Hf O O O O Hf O O Hf Hf Hf O O Hf O Hf Hf O O O O O Hf O O O O O O O W O O O O O O O W O Ce O O O O O W O W W Ce O O W", "tags": "100001000111110101000100000111101001000111011101100111001001000100101010111212121111222121222211111122111121212122212122121122121111222222221122111111111111111111111111111111", "positions_angstrom": [[5.363, 4.506, 10.37], [2.27, 1.735, 8.595], [4.449, 5.534, 6.397], [8.019, 7.15, 5.405], [8.524, 3.012, 6.629], [10.094, 5.192, 10.634], [5.318, 6.712, 5.656], [0.569, 9.319, 8.845], [6.514, 10.289, 7.895], [2.83, 0.755, 9.769], [2.507, 7.684, 11.65], [5.893, 8.61, 9.95], [9.927, 1.738, 12.511], [3.162, 8.342, 17.298], [6.81, 8.898, 8.712], [6.022, 1.73, 12.19], [5.598, 1.404, 6.032], [8.34, 9.054, 9.325], [6.651, 0.181, 6.297], [6.735, 7.722, 7.602], [9.37, 0.597, 8.048], [4.918, 9.742, 12.113], [8.494, 4.187, 7.742], [1.124, 5.967, 8.52], [9.398, 8.479, 7.096], [2.342, 7.92, 7.374], [1.857, 1.486, 7.007], [9.477, 3.69, 10.371], [4.191, 1.276, 10.474], [8.271, 3.027, 19.92], [7.22, 2.827, 12.176], [7.057, 4.287, 8.442], [4.215, 4.786, 12.601], [2.818, 5.676, 6.303], [5.484, 4.293, 8.787], [0.712, 1.893, 13.549], [4.62, 2.615, 6.53], [8.17, 0.663, 5.86], [8.886, 5.684, 7.326], [5.628, 8.295, 11.528], [3.39, 1.026, 12.987], [6.062, 6.678, 11.889], [1.88, 10.378, 6.775], [4.001, 7.683, 11.206], [10.344, 2.618, 11.217], [1.018, 5.807, 10.108], [4.791, 5.529, 7.992], [2.661, 4.961, 12.351], [7.093, 8.814, 12.339], [1.972, 9.331, 8.008], [1.638, 6.504, 7.054], [7.952, 3.291, 10.784], [10.14, 0.125, 12.398], [5.61, 5.151, 11.854], [9.27, 1.555, 6.725], [6.573, 7.714, 5.983], [1.338, 7.314, 10.61], [0.367, 1.914, 6.448], [4.869, 4.063, 5.797], [8.427, 2.084, 12.994], [4.868, 2.918, 8.131], [9.285, 6.987, 6.443], [3.149, 9.836, 9.0], [6.665, 4.236, 12.715], [9.59, 3.572, 8.77], [6.321, 9.27, 5.51], [4.714, 0.804, 11.938], [9.541, 9.507, 8.352], [1.795, 0.562, 11.006], [3.066, 2.214, 6.21], [2.18, 4.864, 10.799], [0.346, 6.641, 6.052], [4.929, 4.325, 21.523], [8.38, 4.327, 21.46], [2.921, 8.602, 21.371], [3.114, 0.782, 24.058], [10.181, 8.517, 21.757], [8.364, 9.874, 23.579], [3.363, 6.935, 20.303], [6.612, 7.469, 25.593], [6.582, 1.801, 20.01], [3.088, 3.177, 21.785], [10.102, 5.762, 21.94], [4.695, 9.789, 21.466], [10.113, 6.03, 24.069], [3.11, 4.656, 25.543], [8.367, 3.365, 25.166], [10.192, 3.299, 21.486], [4.865, 8.617, 25.164], [8.084, 8.184, 20.37], [1.365, 7.146, 23.777], [4.862, 1.901, 23.773], [4.864, 7.148, 23.775], [3.111, 9.906, 25.526], [4.61, 0.597, 20.007], [8.49, 9.782, 21.481], [8.26, 0.288, 15.29], [7.056, 7.874, 15.173], [6.587, 3.168, 21.691], [8.356, 0.565, 19.953], [10.112, 7.468, 25.592], [3.114, 6.029, 24.07], [3.205, 5.697, 21.965], [1.353, 4.512, 21.454], [3.029, 0.636, 21.889], [8.935, 9.577, 17.942], [6.613, 6.032, 24.066], [8.192, 0.83, 17.227], [10.117, 2.216, 25.586], [4.7, 2.96, 19.983], [8.364, 8.62, 25.164], [3.516, 7.268, 18.394], [8.369, 4.624, 23.586], [1.368, 1.9, 23.767], [1.359, 9.872, 23.579], [6.578, 0.22, 21.818], [6.616, 9.912, 25.536], [5.285, 8.12, 20.589], [4.869, 9.873, 23.58], [10.118, 4.658, 25.544], [1.248, 9.764, 21.312], [3.114, 2.212, 25.593], [6.636, 5.76, 21.897], [1.428, 6.12, 20.163], [4.859, 4.622, 23.587], [4.863, 3.365, 25.168], [8.442, 5.691, 19.958], [6.614, 4.659, 25.538], [10.009, 1.906, 19.912], [6.69, 6.745, 19.996], [10.04, 7.079, 20.274], [4.928, 5.612, 19.961], [8.362, 7.149, 23.775], [10.116, 0.781, 24.06], [6.614, 2.219, 25.589], [1.364, 8.616, 25.164], [6.614, 0.783, 24.061], [3.116, 7.466, 25.595], [10.113, 9.91, 25.534], [8.365, 1.9, 23.773], [9.716, 1.851, 17.966], [10.119, 0.58, 21.828], [1.366, 3.365, 25.165], [1.364, 4.621, 23.584], [4.319, 8.121, 16.115], [2.027, 8.96, 12.495], [0.679, 8.786, 19.474], [1.491, 0.793, 19.968], [9.972, 7.049, 18.176], [2.308, 6.502, 12.836], [2.429, 0.918, 17.016], [1.71, 8.002, 16.685], [9.963, 7.771, 13.318], [1.437, 10.018, 14.518], [9.855, 8.416, 15.818], [9.729, 3.705, 14.817], [3.501, 0.82, 15.694], [6.447, 9.768, 17.166], [0.93, 3.719, 14.938], [1.484, 2.51, 16.187], [8.417, 9.336, 13.76], [3.164, 1.936, 18.308], [3.238, 9.846, 17.84], [6.689, 1.771, 18.067], [1.638, 3.198, 19.857], [1.857, 3.979, 13.309], [3.066, 1.967, 20.303], [6.553, 7.026, 17.918], [10.423, 8.68, 17.553], [6.113, 8.168, 16.605], [0.98, 7.604, 14.534], [1.229, 5.38, 15.489], [0.867, 10.406, 17.154], [1.693, 0.289, 12.941]]}, "structure_after_r2SCAN": {"cell_angstrom": [10.5, 10.5, 31.0], "elements": "O O Si O O O O O O Si Si O Si Si Si O O O Si O O O Si O O O Si Si O O Si O O O Si O Si O O Si O O O O O Si O Si O Si Si O O Si Si Si O O O O O Si O O O O Si Si O O O O Hf Hf O Hf O O Hf O Hf O O Hf Hf O Hf O Hf O O O O O O Hf O O O O O Hf O Hf O O Hf Hf O O Hf O O O O O O O O O Hf O O O O Hf O O Hf Hf Hf O O Hf O Hf Hf O O O O O Hf O O O O O O O W O O O O O O O W O Ce O O O O O W O W W Ce O O W", "tags": "100001000111110101000100000111101001000111011101100111001001000100101010111212121111222121222211111122111121212122212122121122121111222222221122111111111111111111111111111111", "positions_angstrom": [[5.348, 4.497, 10.376], [2.27, 1.735, 8.595], [4.449, 5.534, 6.397], [8.019, 7.15, 5.405], [8.524, 3.012, 6.629], [10.114, 5.231, 10.629], [5.318, 6.712, 5.656], [0.569, 9.319, 8.845], [6.514, 10.289, 7.895], [2.848, 0.764, 9.766], [2.445, 7.796, 11.722], [5.885, 8.658, 9.961], [9.942, 1.795, 12.523], [3.043, 8.675, 17.349], [6.81, 8.898, 8.712], [6.049, 1.806, 12.155], [5.598, 1.404, 6.032], [8.34, 9.048, 9.324], [6.651, 0.181, 6.297], [6.735, 7.722, 7.602], [9.37, 0.597, 8.048], [4.929, 9.833, 12.107], [8.494, 4.187, 7.742], [1.124, 5.967, 8.52], [9.398, 8.479, 7.096], [2.342, 7.92, 7.374], [1.857, 1.486, 7.007], [9.497, 3.733, 10.368], [4.219, 1.31, 10.43], [8.001, 3.418, 20.042], [7.238, 2.91, 12.176], [7.057, 4.287, 8.442], [4.221, 4.939, 12.627], [2.818, 5.676, 6.303], [5.484, 4.293, 8.787], [0.736, 2.009, 13.546], [4.62, 2.615, 6.53], [8.17, 0.663, 5.86], [8.886, 5.684, 7.326], [5.604, 8.351, 11.541], [3.457, 1.162, 12.985], [6.065, 6.726, 11.799], [1.88, 10.378, 6.775], [3.956, 7.784, 11.32], [10.349, 2.639, 11.204], [1.033, 5.869, 10.12], [4.791, 5.529, 7.992], [2.664, 5.103, 12.417], [7.032, 8.85, 12.444], [1.972, 9.331, 8.008], [1.638, 6.504, 7.054], [7.971, 3.389, 10.8], [10.156, 0.185, 12.508], [5.609, 5.204, 11.833], [9.27, 1.555, 6.725], [6.573, 7.714, 5.983], [1.331, 7.38, 10.633], [0.367, 1.914, 6.448], [4.869, 4.063, 5.797], [8.433, 2.133, 12.985], [4.868, 2.918, 8.131], [9.285, 6.987, 6.443], [3.149, 9.836, 9.0], [6.653, 4.303, 12.723], [9.59, 3.572, 8.77], [6.321, 9.27, 5.51], [4.74, 0.89, 11.906], [9.541, 9.507, 8.352], [1.843, 0.615, 11.044], [3.066, 2.214, 6.21], [2.183, 4.954, 10.87], [0.346, 6.641, 6.052], [4.749, 4.724, 21.69], [8.201, 4.721, 21.59], [2.693, 9.038, 21.501], [2.891, 1.17, 24.219], [9.982, 8.929, 21.908], [8.141, 10.261, 23.74], [3.176, 7.363, 20.48], [6.39, 7.856, 25.753], [6.32, 2.174, 20.149], [2.904, 3.536, 22.012], [9.892, 6.15, 22.095], [4.468, 10.201, 21.628], [9.89, 6.417, 24.23], [2.887, 5.043, 25.704], [8.144, 3.753, 25.326], [10.048, 3.713, 21.428], [4.642, 9.004, 25.324], [7.879, 8.579, 20.524], [1.142, 7.533, 23.938], [4.639, 2.288, 23.933], [4.641, 7.536, 23.935], [2.889, 10.294, 25.687], [4.378, 0.994, 20.156], [8.265, 10.162, 21.653], [8.018, 0.548, 15.355], [6.979, 8.118, 15.327], [6.401, 3.566, 21.863], [8.095, 0.9, 20.091], [9.889, 7.856, 25.753], [2.891, 6.416, 24.23], [3.004, 6.096, 22.125], [1.166, 4.956, 21.594], [2.803, 1.035, 22.05], [8.743, 9.942, 18.009], [6.39, 6.42, 24.227], [7.881, 1.126, 17.263], [9.895, 2.603, 25.747], [4.529, 3.376, 20.145], [8.141, 9.007, 25.325], [3.418, 7.795, 18.601], [8.146, 5.012, 23.747], [1.145, 2.287, 23.928], [1.136, 10.259, 23.74], [6.353, 0.628, 21.984], [6.393, 10.299, 25.696], [5.096, 8.509, 20.829], [4.646, 10.26, 23.741], [9.896, 5.045, 25.704], [1.022, 10.22, 21.443], [2.891, 2.6, 25.753], [6.444, 6.151, 22.058], [1.231, 6.594, 20.346], [4.636, 5.009, 23.748], [4.64, 3.752, 25.328], [8.248, 6.092, 20.112], [6.391, 5.046, 25.698], [9.65, 2.234, 19.962], [6.488, 7.144, 20.165], [9.839, 7.516, 20.399], [4.726, 6.018, 20.139], [8.139, 7.536, 23.936], [9.893, 1.168, 24.22], [6.391, 2.606, 25.749], [1.141, 9.003, 25.325], [6.391, 1.17, 24.222], [2.893, 7.853, 25.756], [9.89, 10.297, 25.695], [8.142, 2.287, 23.934], [9.388, 2.167, 18.032], [9.858, 0.98, 21.987], [1.144, 3.752, 25.326], [1.141, 5.008, 23.745], [4.185, 8.278, 16.192], [1.937, 9.059, 12.576], [0.454, 9.306, 19.63], [1.224, 1.376, 20.171], [9.864, 7.502, 18.316], [2.241, 6.621, 12.909], [2.351, 1.346, 17.06], [1.58, 8.274, 16.831], [9.899, 7.917, 13.488], [1.662, 10.227, 14.627], [9.812, 8.838, 15.879], [9.661, 3.966, 14.576], [3.441, 1.533, 15.762], [6.227, 10.018, 17.255], [0.825, 3.954, 14.941], [1.186, 2.79, 16.298], [8.326, 9.531, 13.849], [2.976, 2.312, 18.419], [3.186, 10.233, 17.68], [6.439, 2.067, 18.216], [1.738, 3.83, 19.941], [1.92, 4.118, 13.432], [2.857, 2.438, 20.464], [6.398, 7.316, 18.086], [10.29, 9.139, 17.635], [5.972, 8.394, 16.718], [0.936, 7.839, 14.646], [1.086, 5.604, 15.527], [0.758, 10.763, 17.26], [1.761, 0.428, 12.994]]}, "run_times": ["melt and quench of 2 cells with the learned potential PET-MAD, 64 runs (174 atoms): 2,205 to 5,605 s each on 4 vCPUs (AMD EPYC, Intel Xeon).", "r²SCAN relaxation, 128 runs (174 atoms): 479 to 16,549 s each on 16 vCPUs (AMD EPYC, Intel Xeon).", "HSE06 single point, 4 runs (174 atoms): 662 to 1,140 s each on 16 vCPUs (AMD EPYC, Intel Xeon)."]}